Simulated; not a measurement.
{"formula": "KSH", "space_group": "P2_1/m", "property": "Bader charges", "method": {"name": "r²SCAN, with Bader's analysis of the density", "program": "our DFT code", "known_error": "In our tests on over 100 crystals, our DFT code's and VASP's mean charges of an element differed by 0.01 e in the median, and by about 0.3 e at most, in perchlorates, where our DFT code's match a calculation with all the electrons."}, "notes": ["A Bader charge is not an oxidation state: in a salt it's usually smaller, and in an alloy it also counts how the atoms share the space.", "Our own script averages the atoms' charges, and gives any maximum of the density on a bond between two like atoms of a non-metal or metalloid to those atoms.", "The remaining notes are on the crystal's structure and ground state.", "The gap in r²SCAN is typically 20 to 30% too narrow, by our tests."], "values": {"mean_charges_e": {"K": 0.83, "H": -0.12, "S": -0.71}, "mean_basin_volumes_Å3": {"K": 22.3, "H": 7.5, "S": 39.5}}, "structure": {"cell": {"a": 4.363, "b": 4.921, "c": 6.588, "beta": 100.96}, "sites": [["K", "2e", 0.2351, 0.25, 0.2622], ["H", "2e", 0.5276, 0.25, 0.8962], ["S", "2e", 0.2578, 0.25, 0.7578]], "relaxed_in": "r²SCAN", "starting_structure": "a calculated one from the Materials Project"}, "ground_state": {"method": "r²SCAN", "program": "our DFT code", "energy_above_hull_meV_per_atom": 0, "magnetic_order": "none"}, "run_times": {"this_property": ["Our DFT code, r²SCAN single point with Bader charges (6 atoms, 280 k-points): 8 s on 4 vCPUs (AMD EPYC)."]}}